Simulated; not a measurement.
{"formula": "Ba2Mg(BO3)2", "space_group": "R-3m", "property": "point defect", "of": {"defect": "interstitial O"}, "method": {"name": "HSE06 supercell at one k-point, with the atoms held where r²SCAN left them after a search in PBEsol, and corrected for its size", "program": "VASP 6.6.1, with our DFT code for the band gap and the permittivities, and pydefect 0.10.1 for the correction", "known_error": "This sort of defect wasn't checked systematically, but donors' levels deeper than 0.1 eV were 0.3 eV from measured ones on average, and anion vacancies' 0.5 eV; it binds localised holes less deeply than our study in r²SCAN, by up to 2 eV in the widest gaps."}, "notes": ["Charges from +2 to −2 were calculated, in a supercell of 66 atoms whose images lie 9.9 Å apart. There, at one mean-value k-point, away from Γ, VASP relaxed 17 defect structures with PBEsol, and then, with r²SCAN, the best at each charge that the defect held. A relaxation stops, often at its first step in the second functional, once it is predicted to gain under 4 meV more in the first or 8 meV in the second, and that gain is counted. One that runs out of steps may have up to 50 meV left. The size correction (after Kumagai and Oba) uses a static permittivity of 10.7 to 12.5 by axis.", "Only its likeliest places were calculated, so a lower one may have been missed. Only the nearest neighbours are listed, so longer bonds may be left out.", "The remaining notes are on the crystal's structure and ground state.", "The gap in r²SCAN is typically 20 to 30% too narrow, by our tests."], "caution": "Some of these results are doubtful; see the notes after them.", "structure": {"cell": {"a": 5.352, "c": 16.563}, "sites": [["Ba", "6c", 0, 0, 0.2238], ["Mg", "3a", 0, 0, 0], ["B", "6c", 0, 0, 0.4101], ["O", "18h", 0.1495, 0.8505, 0.5908]], "relaxed_in": "r²SCAN", "starting_structure": "a measured one from the Crystallography Open Database"}, "values": {"host_band_gap_eV": 6.61, "stable_charges": [0, -2], "further_charges_may_be_stable": true, "transition_levels": [{"charges": "0/-2", "above_valence_band_eV": 2.12, "below_conduction_band_eV": 4.49}]}, "ground_state": {"method": "r²SCAN", "program": "our DFT code", "energy_above_hull_meV_per_atom": 0, "magnetic_order": "none"}, "notes_on_the_results": {"notes": ["VASP then ran HSE06 on four of the defect's structures and on the perfect cell, with the atoms held. Those are the states that were stable in r²SCAN or might become so, and the hybrid hasn't tested any other charge. The valence-band top is the perfect cell's highest level, moved by r²SCAN's step from its k-point to the true top, and the gap of 6.6 eV is HSE06's by our DFT code.", "As the Fermi level rises through the gap, the defect's charge goes from 0 to −2. (0/−2) lies 2.12 eV above the valence-band top and 4.49 eV below the conduction-band bottom. It takes more than one electron at once (negative U), and there the charge −1 lies 0.40 eV higher. No positive state was found to be stable in the gap.", "Counting from the valence-band top, the study from r²SCAN's energies, in the same gap, has (0/−1) unsettled at 1.96 eV; (−1/−2) at 2.28 eV. That study's energy at a charge of −1 isn't plain r²SCAN's, whose self-interaction tends to spread a carrier. The trapped hole's energy is taken from its orbital, as calculated in the same structure without that carrier.", "At a charge of −2, it has 2 B at 1.48 Å. At a charge of 0, it has 1 O at 1.50 Å and 1 B at 1.53 Å.", "At a charge of 0, HSE06 leaves a force of 0.9 eV/Å, net of any in the perfect cell, on an atom, so that state might gain up to some tenths of an eV by relaxing. With self-interaction taken out, the study in r²SCAN traps a hole 2.28 eV from the valence-band top, at a charge of −1. Methods can differ by half an eV or more on such a carrier, even on one structure.", "At a charge of +1, r²SCAN's own state would be stable. It is left out, since this method can't put a further hole's energy on the same footing as the trapped first one's, so the defect may well turn positive.", "HSE06 often makes so wide a gap too narrow, by a few tenths of an eV or, in the widest, by over 2 eV, so levels may lie further from one edge or both than is given, and one just inside the true gap may be missed."]}, "run_times": {"this_property": ["Our DFT code, r²SCAN single point (11 atoms, 108 k-points): 3 s on 4 vCPUs (AMD EPYC 9R45).", "Our DFT code, HSE06 single point with band energies (11 atoms, 50 k-points, bands at 1 k-point): 16 s on 16 vCPUs (AMD EPYC).", "Our DFT code, r²SCAN single point with band energies (11 atoms, 196 k-points, bands at 4 k-points): 7 s on 4 vCPUs (AMD EPYC).", "Our DFT code, r²SCAN DFPT Γ-point phonons, permittivity and Born charges with their ground state (11 atoms, 108 k-points, further k-points of its own for the field's response): 48 s on 4 vCPUs (Intel Xeon 6975P-C).", "pydefect, finite-size charge corrections, 28 runs: 2 to 6 s each on 4 vCPUs, summing to 75 s.", "Its runs, timed or not, include those on the perfect crystal, and the semilocal search for the defect's structures."]}}